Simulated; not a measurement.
{"material": "amorphous Hf₈₂Lu₁₈ oxide", "nominal_atomic_percent": {"Hf": 28.18, "Lu": 6.19, "O": 65.64}, "how_its_cells_were_made": "The learned potential PET-MAD-S 1.6 cooled 6 melts of about 99 atoms (starting temperature 4100 to 4500 K) at 90 to 99 K/ps, with its pressure corrected to DFT's, to 45% of their starting temperature, and then to 300 K in a few ps. VASP, in r²SCAN+rVV10 without spin, then relaxed each glass's atoms and volume at 0 K. Springs kept the hot anions from pairing. So fast a quench leaves more disorder than a real glass has, and the composition may really crystallise or unmix.", "cell": "Number 6 of 6. One cell's values scatter about the glass's.", "atoms_in_the_cell": {"Hf": 28, "Lu": 6, "O": 65}, "structure": {"method": "A learned potential's quench, last relaxed in r²SCAN+rVV10 by our DFT code.", "cubic_cell_side_angstrom": 10.695, "positions_angstrom": {"Hf": [[8.8, 2.66, 3.53], [3.77, 9.11, 3.14], [0.58, 0.83, 9.05], [5.87, 3.11, 7.99], [0.32, 5.16, 1.08], [1.57, 5.6, 4.11], [7.16, 8.7, 4.17], [5.27, 6.19, 3.03], [8.92, 9.09, 7.69], [0.97, 9.86, 6.22], [8.11, 1.18, 6.38], [5.85, 7.05, 8.73], [2.53, 3.5, 9.08], [0.65, 6.45, 7.19], [1.23, 0.64, 3.5], [8.83, 5.82, 9.35], [5.97, 0.92, 2.93], [5.69, 3.94, 0.59], [3.08, 0.68, 0.78], [3.42, 9.57, 8.76], [3.27, 6.41, 0.43], [8.66, 3.03, 0.15], [3.64, 8.04, 6.0], [3.7, 4.76, 6.28], [6.33, 0.22, 9.4], [0.68, 3.06, 6.11], [0.78, 8.38, 10.28], [0.25, 8.2, 2.84]], "Lu": [[7.71, 5.08, 6.16], [3.55, 3.32, 3.04], [8.39, 5.9, 2.91], [3.96, 0.9, 6.07], [7.96, 8.28, 0.9], [9.06, 0.26, 1.37]], "O": [[7.49, 10.2, 0.08], [6.54, 4.73, 2.37], [2.83, 7.89, 9.81], [7.48, 4.61, 10.52], [4.19, 4.93, 1.61], [10.6, 6.15, 3.04], [7.84, 2.98, 7.21], [7.71, 2.02, 1.8], [5.86, 1.26, 7.26], [10.24, 1.35, 2.8], [8.53, 4.37, 4.36], [4.58, 10.42, 1.78], [10.19, 9.12, 1.1], [5.65, 4.3, 6.36], [5.16, 6.25, 10.33], [2.03, 9.91, 2.2], [0.78, 2.61, 8.02], [4.0, 5.18, 4.25], [2.03, 8.4, 7.35], [7.9, 9.51, 5.88], [10.05, 4.29, 10.06], [4.41, 9.6, 6.99], [1.28, 7.09, 1.11], [3.71, 2.89, 7.32], [4.0, 7.49, 1.95], [1.84, 10.19, 10.21], [0.26, 5.03, 5.59], [4.53, 3.77, 9.56], [2.83, 9.8, 4.94], [9.49, 3.91, 1.86], [7.0, 5.49, 8.26], [1.68, 4.47, 2.45], [2.03, 4.89, 10.51], [1.56, 1.27, 5.37], [6.75, 2.26, 9.85], [4.58, 1.8, 4.2], [7.93, 7.79, 9.1], [0.23, 9.71, 4.26], [2.14, 0.22, 7.69], [4.58, 6.68, 7.23], [2.31, 1.78, 2.28], [4.26, 0.5, 9.75], [8.95, 8.05, 3.23], [5.48, 10.02, 4.11], [10.09, 0.22, 7.02], [10.38, 8.21, 6.53], [2.0, 7.59, 3.72], [4.81, 7.75, 4.4], [10.32, 9.59, 9.1], [9.77, 1.41, 10.34], [2.32, 3.7, 5.04], [2.38, 6.4, 5.87], [5.44, 8.99, 9.21], [0.12, 6.88, 9.14], [7.55, 10.11, 2.66], [7.37, 1.54, 4.48], [4.91, 2.29, 1.52], [7.87, 0.05, 8.14], [2.05, 4.92, 7.73], [6.66, 7.48, 2.28], [9.23, 6.51, 0.68], [1.94, 1.97, 10.22], [7.12, 6.62, 4.68], [9.42, 5.73, 7.42], [9.72, 2.23, 5.36]]}}, "density": {"method": "The volume that VASP's r²SCAN+rVV10 gave after the learned potential's quench.", "known_error": "It was 4% from the measured density (root mean square) in 45 oxide glasses and dense films.", "g_per_cm3": 9.62}, "thermal_conductivity": {"method": "Calculated by the harmonic theory of Allen and Feldman, in r²SCAN+rVV10 without spin, by our plane-wave PAW DFT code. That relaxed the cell's atoms again at its volume, to 0.003 eV/Å, and found its force constants by perturbation theory, at 500 eV and Γ. They were interpolated to 4×4×4 wavevectors, with the long-ranged forces of the Born charges. A mode's diffusivity sums its couplings to the others by the heat flux, and we gave that sum's delta function a Gaussian's standard deviation of 1.1 meV, which is four spacings of the lower half of the modes. The modes have Bose–Einstein statistics, and the structure is frozen at every temperature. Anharmonicity, the long free paths of sound waves, any electrons' heat and a film's interfaces are left out.", "known_error": "It usually reads low, and it failed its check on films. For about 55 bulk oxide glasses at room temperature, it gave a median 0.8 of the measured value, and 0.65 to 1.1 for eight in ten. About a quarter of those were measured as diffusivities, which we multiplied by our own heat capacities. For 19 oxide and nitride films the median was 0.8 too, but that range was 0.5 to 1.6, and it predicted the changes between one laboratory's films no better than assuming none. In–Zn and In–Ga–Zn oxides read 0.45 to 0.75, and no oxide of Hf or Zr could be checked. Other temperatures are nearly unchecked, and the cold values can be much lower still, as Si₃N₄'s was at 100 K.", "at_300_k_w_per_m_k": 0.872, "along_x_y_and_z_at_300_k_w_per_m_k": [0.852, 0.882, 0.881], "by_temperature_w_per_m_k": {"100 K": 0.434, "150 K": 0.596, "200 K": 0.719, "250 K": 0.808, "300 K": 0.872, "400 K": 0.95, "500 K": 0.993, "600 K": 1.02}}, "dielectric_response": {"method": "Perturbation theory in r²SCAN+rVV10 by our DFT code, on a shifted 2×2×2 mesh, with the ions' part from the harmonic modes at Γ. One soft mode can dominate that part in a cell.", "known_error": "These weren't themselves checked against measurements. In 356 oxide cells both constants were a median 2% above those of a method in VASP, whose static constant erred by about 25% against measured oxides. That one was 1.6 to 1.8 times too high for five of nine films with much La or Zr, and only 0.4 to 0.6 of the four highest measured constants, those of Nb₂O₅, SrTa₂O₆, LaLuO₃ and a bismuth borate.", "electronic_dielectric_constant": 4.36, "static_dielectric_constant": 18.6, "mean_born_charges_e": {"Hf": 4.94, "Lu": 3.83, "O": -2.48}}, "run_times": ["r²SCAN+rVV10 relaxation, perturbation theory with a field and Allen–Feldman sums in our DFT code (99 atoms): 890 s on 16 vCPUs (AMD EPYC)."]}